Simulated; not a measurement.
{"formula": "PbSnAt4", "space_group": "P2/m", "property": "electric field gradients and quadrupole couplings", "method": {"name": "r²SCAN+rVV10", "program": "dft", "known_error": "In our tests on 74 crystals, 83 quadrupole couplings of various elements lay typically 10% from the measured ones, and within 25% four times in five, though small ones can be far off."}, "notes": ["The gradients are for atoms at rest. Vzz is the tensor's principal value of largest size. A site's number counts its element's sites in the structure's order.", "Spin–orbit coupling is left out, which can move the gradients at and beside Pb, Sn and At. In our tests it moved some heavy elements' by next to nothing, and Bi's in Bi₂Se₃ by over half.", "We haven't compared a gradient at Pb, At1 and At2 with measurement, so the known error doesn't cover it.", "The remaining notes are on the crystal's structure and ground state.", "Nearly all the compounds of At from which the hull is built are copies of like elements' compounds, so a missing competing phase is likelier than usual.", "Spin–orbit coupling, left out unless a result names it, is strong in At. In our r²SCAN tests it raised four astatides' formation energies by 0.2 eV per At atom, lowered KAtF₄'s by as much, and narrowed the astatides' gaps by up to 0.9 eV.", "The ground state's two gaps alone don't show whether spin–orbit coupling has inverted the bands.", "Without spin–orbit coupling, the gap in r²SCAN+rVV10 of a compound of Pb, Bi or Po can be far wider than the real one, as it is in PbTe and Bi₂Te₃.", "With spin–orbit coupling a gap in r²SCAN+rVV10 is usually too narrow, unless the bands are inverted, so it needn't be nearer the real one than the gap without."], "structure": {"cell": {"a": 7.224, "b": 4.573, "c": 7.925, "beta": 90.04}, "sites": [["Pb", "1a", 0, 0, 0], ["Sn", "1f", 0, 0.5, 0.5], ["At", "2m", 0.2693, 0, 0.3375], ["At", "2n", 0.2729, 0.5, 0.8293]], "relaxed_in": "r²SCAN+rVV10", "starting_structure": "a guess, made by putting other elements into another crystal's structure, with its cell estimated from like compounds, by learned potentials and a fit to DFT's volumes"}, "values": {"sites": {"Pb": {"Vzz_1e21_V_per_m2": -0.46, "asymmetry": 0.11}, "Sn": {"Vzz_1e21_V_per_m2": -0.143, "asymmetry": 0.62}, "At1": {"Vzz_1e21_V_per_m2": 10.3, "asymmetry": 0.7, "Vzz_axis": "at 49° to its shortest bond (to Sn)"}, "At2": {"Vzz_1e21_V_per_m2": 12.6, "asymmetry": 0.5, "Vzz_axis": "at 42° to its shortest bond (to Sn)"}}}, "ground_state": {"method": "r²SCAN+rVV10", "program": "dft", "energy_above_hull_meV_per_atom": 0, "magnetic_order": "none"}, "notes_on_the_results": {"notes": ["By Löwdin's projections, At1's p orbital along the axis of Vzz holds 1.71 electrons, and the two across it 1.73 each on average; At2's p orbital along the axis of Vzz holds 1.71 electrons, and the two across it 1.73 each on average. These counts move charge from anions to cations, so they compare only between sites with like neighbours, and to about 0.03 electron. In our tests an imbalance of under 0.2 electron followed the gradient poorly."]}, "run_times": {"this_property": ["r²SCAN+rVV10 single point with electric field gradients (6 atoms, 144 k-points): 33 s on 4 vCPUs (Intel Xeon).", "r²SCAN+rVV10 single point (6 atoms, 144 k-points): 23 s on 4 vCPUs (Intel Xeon).", "Together these used 3.7 vCPU-minutes."]}}